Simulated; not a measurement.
{"formula": "Y2RhPd", "space_group": "P4/mmm", "property": "Bader charges", "method": {"name": "r²SCAN, with Bader's analysis of the density", "program": "our DFT code", "known_error": "In our tests on over 100 crystals, our DFT code's and VASP's mean charges of an element differed by 0.01 e in the median, and by about 0.3 e at most, in perchlorates, where our DFT code's match a calculation with all the electrons."}, "notes": ["A Bader charge is not an oxidation state: in a salt it's usually smaller, and in an alloy it also counts how the atoms share the space.", "Our own script averages the atoms' charges, and gives any maximum of the density on a bond between two like atoms of a non-metal or metalloid to those atoms.", "Electrons between the atoms, as in an electride, count as an atom's unless the density has a maximum there."], "caution": "The crystal's structure or ground state is in some doubt; see the notes after the results.", "structure": {"cell": {"a": 3.441, "c": 6.981}, "sites": [["Y", "2g", 0, 0, 0.2429], ["Rh", "1c", 0.5, 0.5, 0], ["Pd", "1d", 0.5, 0.5, 0.5]], "relaxed_in": "r²SCAN", "starting_structure": "a calculated one from the Alexandria database"}, "values": {"mean_charges_e": {"Y": 1.63, "Rh": -1.73, "Pd": -1.53}, "mean_basin_volumes_Å3": {"Y": 15.0, "Rh": 26.2, "Pd": 26.4}}, "ground_state": {"method": "r²SCAN", "program": "our DFT code", "energy_above_hull_meV_per_atom": 14, "magnetic_order": "none"}, "notes_on_the_results": {"notes": ["The remaining notes are on the crystal's structure and ground state.", "Learned potentials relaxed some other structures of this formula and put them higher, and DFT didn't calculate them, so one may still be lower."]}, "run_times": {"this_property": ["Our DFT code, r²SCAN single point with Bader charges (4 atoms, 2,560 k-points): 18 s on 4 vCPUs (AMD EPYC)."]}}